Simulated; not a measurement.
{"formula": "AgCoRuF6", "space_group": "P-31c", "property": "electric field gradients and quadrupole couplings", "method": {"name": "r²SCAN+U (U = 2.3 eV on Co)", "program": "dft", "known_error": "In our tests on 74 crystals, none a known magnet or with a U, 83 quadrupole couplings lay typically 10% from the measured ones, but small ones can be far off, and in four salts with nearly degenerate d orbitals Fe's Mössbauer splittings were mostly 1.6 to 3 times too large."}, "notes": ["The gradients are for atoms at rest. Vzz is the tensor's principal value of largest size. A coupling is the size of eQVzz/h, for the isotope's tabulated quadrupole moment Q (Stone, IAEA, INDC(NDS)-0833, 2021).", "The gradients are those of the magnetic state, whose order, uneven filling of the orbitals or slight distortion can give a site a gradient or an asymmetry that the structure's symmetry forbids. Where it makes a site's atoms differ, the largest is given. An NQR line leaves out the hyperfine field of that order, which would split it.", "The remaining notes are on the crystal's structure and ground state.", "r²SCAN+U can choose the wrong magnetic order, or give one to a crystal that really has none."], "caution": "Some of these results are doubtful; see the notes after them.", "values": {"sites": {"Ag": {"Vzz_1e21_V_per_m2": -2.61, "asymmetry": 0.0}, "Co": {"Vzz_1e21_V_per_m2": 9.35, "asymmetry": 0.0, "Vzz_axis": "along c", "isotope": "59Co", "quadrupole_coupling_size_MHz": 95.0, "highest_NQR_line_MHz": 20.3}, "Ru": {"Vzz_1e21_V_per_m2": 17.9, "asymmetry": 0.0, "isotope": "101Ru", "quadrupole_coupling_size_MHz": 199, "highest_NQR_line_MHz": 59.7}, "F": {"Vzz_1e21_V_per_m2": -9.83, "asymmetry": 1.0}}}, "structure": {"cell": {"a": 5.383, "c": 10.25}, "sites": [["Ag", "2b", 0, 0, 0], ["Co", "2c", "1/3", "2/3", 0.25], ["Ru", "2d", "2/3", "1/3", 0.25], ["F", "12i", 0.0063, 0.3577, 0.6477]], "relaxed_in": "r²SCAN+U (U = 2.3 eV on Co)", "starting_structure": "a calculated one from the Alexandria database"}, "ground_state": {"method": "r²SCAN+U", "program": "dft", "energy_above_hull_meV_per_atom": 56, "magnetic_order": "antiferromagnetic", "kind_of_order_is_decided_in_this_method": false}, "notes_on_the_results": {"notes": ["By Löwdin's projections, Co's d orbitals hold 7.18 electrons, and dxy + dx²−y² − (dxz + dyz)/2 − dz² is +0.27, with z along the axis of Vzz. These counts move charge from anions to cations, so they compare only between sites with like neighbours, and to about 0.03 electron. A positive imbalance makes Vzz more positive, but uneven p orbitals, which aren't counted, often outweigh it.", "Where the asymmetry is near 1, Vzz's sign and axis say little.", "The remaining notes are on the crystal's structure and ground state.", "The magnetic order is undecided, since the lowest states are too close to rank with confidence.", "The gap depends on the order: in r²SCAN+U and on the same k-points, another state, with a net moment of 4.0 μB per formula unit, has a gap that is 0.06 eV narrower.", "The electrons with a U may settle in several states, and this is the lowest that a search found in this cell.", "The crystal has moments on Ru, which has no U, and in our tests on such compounds the gap in r²SCAN+U was typically a third of HSE06's.", "The ground state leaves out spin–orbit coupling, which is strong on Ru, and can change or remove the moments, and with them the order and any gap."]}, "run_times": {"this_property": ["r²SCAN+U single point with electric field gradients (18 atoms, 196 k-points, spin-polarised): 30 s on 16 vCPUs (AMD EPYC).", "r²SCAN+U single point (18 atoms, 196 k-points, spin-polarised): 36 s on 16 vCPUs (AMD EPYC).", "Together these used 18 vCPU-minutes."]}}